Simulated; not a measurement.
{"material": "amorphous Hf₀.₅Zr₀.₅O₁.₇₁N₀.₁₉ on Si", "family": "amorphous insulators on silicon, germanium and other cubic channels", "design": {"channel": "Si", "host": "Hf", "guest": "Zr", "share": 0.5, "nitrogen": 0.1}, "what": "one periodic stack of amorphous Hf₀.₅Zr₀.₅O₁.₇₁N₀.₁₉ and Si(001), with two interfaces", "formula": "Hf19Zr19N8O80Si88", "method": "A stack is periodic, with two abrupt interfaces on Si(001), and has no native oxide, interlayer, hydrogen or fixed charge. The insulator has just enough extra anions to take the electrons of the faces' cut bonds. The insulator was melted and quenched between the faces by the learned potential PET-MAD, with every mass set to 25 u, under restraints that keep the channel whole, its back bonds free of anions, the anions apart and the film unpolarised. Then r²SCAN relaxed it for up to about eight steps at one k-point, with the channel's inner planes held, and lined up the two sides by the potentials at their atoms. The insulator's edges are medians over 6 cells of the glass alone, which PET-MAD quenched and r²SCAN relaxed. They are from PBE0 with 1/ε∞ of exact exchange, in one snapshot of PET-MAD's zero-point and 300 K vibrations. The channel's edges are HSE06's at r²SCAN's lattice, with the valence edge raised as spin–orbit coupling raises r²SCAN's. The code is our DFT code, but for the channel's lattice and spin–orbit shift and the glass's ε∞, which are VASP's.", "check_against_measurements": {"summary": "This method failed its check, against internal photoemission from one group on 12 channels and photoemission from seven groups on silicon. Between channels, a change in the insulator's conduction edge over the channel's valence edge was 0.68 eV off (root mean square), where 0.5 was allowed and predicting no change gives 0.70. A change of insulator was 0.69 eV off for electrons, against 0.64, and 0.87 for holes, against 0.92. Without silica, both were about twice as far off as predicting no change. Against internal photoemission, the conduction edges of insulators other than silica lay 0.5 eV too low on silicon, on average, and 0.5 eV too high on germanium. Barriers for holes were 0.7 eV too high on average, and Al₂O₃'s and HfO₂'s on silicon 0.9 to 2.3 eV too high. Nine of the alloy channels weren't compared, SiGe among them. The channel's gap, which the barrier for electrons subtracts, is unchecked, as are the density, the permittivity and the bonds.", "properties": {}}, "caveats": ["The potential feels no long-range field, and it sets where the ions near the interface end up, and so the interface's dipole. Melting eight pairs again in r²SCAN moved their mean barriers by up to 0.7 eV, and the standard errors leave that out.", "A stack has a gap if r²SCAN gives it over 0.3 eV at its one k-point. The others are averaged in, and the mean is unsound if they are the majority.", "By our own rule, a cell is partly crystallised if its cations' strongest Bragg peak is over half a perfect crystal's. Glassy ones have 0.15 to 0.4 of it, and some lie between.", "The hybrid's gaps of these glasses can miss those of real films by about 2 eV either way. Silica's is 9.9 eV against a measured 8.9 (Afanas'ev and Stesmans, 2000)."], "against_photoemission": "This very pair wasn't compared. In the check's Al₂Hf₂O₇ on Si, the insulator's conduction edge over the channel's valence edge is 0.76 eV below one group's measured value, and the barrier for holes is 1.77 eV above one group's measured value. In the check's HfO₂ on Si, the insulator's conduction edge over the channel's valence edge is 0.65 eV below the median of 3 series of measurements (whose values span 0.1 eV), and the barrier for holes is 1.12 eV above the median of 6 series of measurements (whose values span 0.6 eV). In the check's Hf₀.₇Si₀.₃O₂ on Si, the insulator's conduction edge over the channel's valence edge is 0.37 eV below the median of 2 series of measurements (whose values span 0.5 eV), and the barrier for holes is 1.20 eV above the median of 2 series of measurements (whose values span 0.6 eV). In the check's Hf₀.₉Si₀.₁O₂ on Si, the insulator's conduction edge over the channel's valence edge is 0.25 eV below one group's measured value, and the barrier for holes is 0.63 eV above one group's measured value. In the check's ZrO₂ on Si, the insulator's conduction edge over the channel's valence edge is 0.57 eV below the median of 3 series of measurements (whose values span 1.0 eV), and the barrier for holes is 0.30 eV above the median of 3 series of measurements (whose values span 0.6 eV). Nitrogen moves the valence edge, and this design may miss by another amount.", "this_stack": {"electron_barrier_ev": 0.118, "hole_barrier_ev": 3.643, "r2scan_gap_at_one_k_point_ev": 0.348}, "mean_of_all_stacks": {"electron_barrier_ev": 0.899, "hole_barrier_ev": 2.864, "percent_with_a_gap": 100.0}, "partly_crystallised": false, "strongest_bragg_peak_of_the_cations": 0.371, "mean_atom_of_the_channel_faces": {"bonds_to_insulator_anions": 2.062, "bonds_to_insulator_cations": 0.0, "bonds_along_the_face": 0.0, "share_with_under_four_bonds": 0.0}, "largest_force_left_ev_angstrom": 0.048, "quench_ps": 13.8, "structure_from_learned_potential": {"lattice_angstrom": [[10.88, 0.0, 0.0], [0.0, 10.88, 0.0], [0.0, 0.0, 30.482]], "sites_fractional": [["Si", 0.0086, 0.0233, 0.4457], ["Si", 0.226, 0.215, 0.4427], ["Si", 0.0022, 0.47, 0.4497], ["Si", 0.2867, 0.776, 0.4543], ["Si", 0.4941, 0.968, 0.4472], ["Si", 0.7795, 0.2756, 0.4466], ["Si", 0.5289, 0.5138, 0.4435], ["Si", 0.7267, 0.7272, 0.4478], ["Si", 0.1299, 0.3671, 0.3991], ["Si", 0.3827, 0.1141, 0.4038], ["Si", 0.1295, 0.8721, 0.4079], ["Si", 0.3749, 0.6257, 0.4048], ["Si", 0.6325, 0.3723, 0.4004], ["Si", 0.8748, 0.1286, 0.3994], ["Si", 0.626, 0.8647, 0.3987], ["Si", 0.8876, 0.6252, 0.4083], ["Si", 0.9993, 0.2508, 0.3549], ["Si", 0.2496, 0.9966, 0.3589], ["Si", 0.0036, 0.7516, 0.3604], ["Si", 0.253, 0.5015, 0.358], ["Si", 0.4997, 0.2479, 0.3583], ["Si", 0.7488, 0.9989, 0.357], ["Si", 0.4961, 0.7448, 0.3562], ["Si", 0.7585, 0.5043, 0.3586], ["Si", 0.125, 0.125, 0.3123], ["Si", 0.375, 0.375, 0.3123], ["Si", 0.125, 0.625, 0.3123], ["Si", 0.375, 0.875, 0.3123], ["Si", 0.625, 0.125, 0.3123], ["Si", 0.875, 0.375, 0.3123], ["Si", 0.625, 0.625, 0.3123], ["Si", 0.875, 0.875, 0.3123], ["Si", 0.0, 0.0, 0.2677], ["Si", 0.25, 0.25, 0.2677], ["Si", 0.0, 0.5, 0.2677], ["Si", 0.25, 0.75, 0.2677], ["Si", 0.5, 0.0, 0.2677], ["Si", 0.75, 0.25, 0.2677], ["Si", 0.5, 0.5, 0.2677], ["Si", 0.75, 0.75, 0.2677], ["Si", 0.125, 0.375, 0.2231], ["Si", 0.375, 0.125, 0.2231], ["Si", 0.125, 0.875, 0.2231], ["Si", 0.375, 0.625, 0.2231], ["Si", 0.625, 0.375, 0.2231], ["Si", 0.875, 0.125, 0.2231], ["Si", 0.625, 0.875, 0.2231], ["Si", 0.875, 0.625, 0.2231], ["Si", 0.0, 0.25, 0.1785], ["Si", 0.25, 0.0, 0.1785], ["Si", 0.0, 0.75, 0.1785], ["Si", 0.25, 0.5, 0.1785], ["Si", 0.5, 0.25, 0.1785], ["Si", 0.75, 0.0, 0.1785], ["Si", 0.5, 0.75, 0.1785], ["Si", 0.75, 0.5, 0.1785], ["Si", 0.125, 0.125, 0.1338], ["Si", 0.375, 0.375, 0.1338], ["Si", 0.125, 0.625, 0.1338], ["Si", 0.375, 0.875, 0.1338], ["Si", 0.625, 0.125, 0.1338], ["Si", 0.875, 0.375, 0.1338], ["Si", 0.625, 0.625, 0.1338], ["Si", 0.875, 0.875, 0.1338], ["Si", 0.0026, 0.9995, 0.0879], ["Si", 0.2488, 0.2494, 0.0883], ["Si", 0.0008, 0.4971, 0.0887], ["Si", 0.2548, 0.7501, 0.0871], ["Si", 0.4971, 0.0013, 0.0889], ["Si", 0.7499, 0.2529, 0.0883], ["Si", 0.4963, 0.5004, 0.0881], ["Si", 0.7518, 0.7537, 0.0915], ["Si", 0.1225, 0.3707, 0.0421], ["Si", 0.3739, 0.1256, 0.043], ["Si", 0.1327, 0.8782, 0.0421], ["Si", 0.3785, 0.6259, 0.0398], ["Si", 0.6179, 0.3714, 0.0435], ["Si", 0.8829, 0.1344, 0.0445], ["Si", 0.6294, 0.8781, 0.0477], ["Si", 0.8799, 0.6341, 0.0478], ["Si", 0.022, 0.2292, 0.9922], ["Si", 0.235, 0.024, 0.9957], ["Si", 0.0337, 0.7229, 0.002], ["Si", 0.2461, 0.4942, 0.9983], ["Si", 0.4737, 0.2654, 0.9956], ["Si", 0.7522, 0.0095, 0.0057], ["Si", 0.5385, 0.7342, 0.0006], ["Si", 0.7335, 0.5243, 0.0093], ["N", 0.7027, 0.3142, 0.8945], ["Zr", 0.3905, 0.8506, 0.8063], ["Zr", 0.7777, 0.1643, 0.6875], ["O", 0.5008, 0.4264, 0.6258], ["Hf", 0.1361, 0.6203, 0.9141], ["O", 0.8518, 0.5139, 0.6607], ["O", 0.2323, 0.7891, 0.6806], ["O", 0.9692, 0.5508, 0.894], ["O", 0.303, 0.3796, 0.7746], ["O", 0.7082, 0.4265, 0.5699], ["O", 0.9447, 0.7562, 0.6308], ["O", 0.1342, 0.5611, 0.7076], ["O", 0.5151, 0.249, 0.5715], ["Hf", 0.5741, 0.9173, 0.7033], ["Hf", 0.6875, 0.9058, 0.8498], ["O", 0.3393, 0.0195, 0.7914], ["Zr", 0.1774, 0.355, 0.5351], ["O", 0.0461, 0.3508, 0.75], ["Zr", 0.8536, 0.4095, 0.9136], ["Zr", 0.3416, 0.5139, 0.8157], ["N", 0.5226, 0.5306, 0.7909], ["Zr", 0.0553, 0.2014, 0.8763], ["O", 0.6629, 0.3201, 0.6964], ["O", 0.8184, 0.4554, 0.9734], ["O", 0.3145, 0.4621, 0.5571], ["O", 0.6151, 0.9185, 0.5695], ["O", 0.9815, 0.2677, 0.9393], ["Hf", 0.0961, 0.9305, 0.8377], ["O", 0.9161, 0.9944, 0.4868], ["O", 0.4819, 0.6284, 0.5597], ["Hf", 0.8629, 0.8775, 0.7569], ["Hf", 0.6795, 0.154, 0.7916], ["Hf", 0.0205, 0.1578, 0.7455], ["O", 0.0336, 0.0212, 0.8923], ["O", 0.7516, 0.7944, 0.4952], ["O", 0.2343, 0.701, 0.4981], ["O", 0.601, 0.0265, 0.4804], ["O", 0.9972, 0.5694, 0.7997], ["O", 0.0688, 0.4662, 0.4984], ["Zr", 0.609, 0.0915, 0.5973], ["Zr", 0.628, 0.4407, 0.8475], ["Hf", 0.3223, 0.9378, 0.6417], ["N", 0.5056, 0.848, 0.8565], ["O", 0.168, 0.0346, 0.6364], ["O", 0.7367, 0.5485, 0.8819], ["Zr", 0.6885, 0.4394, 0.642], ["O", 0.6512, 0.0694, 0.7335], ["Hf", 0.8159, 0.2728, 0.5578], ["O", 0.2956, 0.9782, 0.95], ["O", 0.8448, 0.2295, 0.7531], ["O", 0.7169, 0.3276, 0.8063], ["O", 0.3677, 0.3782, 0.9871], ["O", 0.6756, 0.1014, 0.9741], ["N", 0.7608, 0.7746, 0.8033], ["O", 0.1955, 0.3325, 0.6518], ["O", 0.6352, 0.5574, 0.7082], ["Zr", 0.8598, 0.6577, 0.8484], ["O", 0.7984, 0.0081, 0.8027], ["O", 0.2219, 0.4688, 0.942], ["O", 0.2851, 0.7155, 0.9268], ["Zr", 0.5213, 0.4352, 0.5521], ["O", 0.6299, 0.6169, 0.4595], ["O", 0.3745, 0.5178, 0.7066], ["O", 0.7757, 0.0906, 0.5631], ["O", 0.348, 0.8192, 0.5885], ["Zr", 0.518, 0.4067, 0.7319], ["O", 0.2233, 0.2486, 0.8838], ["Hf", 0.382, 0.8538, 0.9132], ["Zr", 0.0892, 0.6732, 0.7611], ["Zr", 0.8944, 0.3958, 0.7893], ["Hf", 0.7475, 0.9703, 0.5109], ["O", 0.1146, 0.1239, 0.4614], ["O", 0.9992, 0.2759, 0.5711], ["O", 0.7726, 0.5386, 0.7983], ["N", 0.4811, 0.8023, 0.6599], ["O", 0.7411, 0.2483, 0.6227], ["O", 0.6004, 0.0908, 0.8469], ["Zr", 0.9041, 0.893, 0.9194], ["Zr", 0.3698, 0.1413, 0.7448], ["O", 0.7518, 0.2357, 0.4976], ["O", 0.4301, 0.0872, 0.6239], ["O", 0.849, 0.9198, 0.9799], ["O", 0.4012, 0.0038, 0.7024], ["O", 0.6379, 0.625, 0.988], ["O", 0.1675, 0.6244, 0.6016], ["Hf", 0.0917, 0.1977, 0.6255], ["N", 0.5036, 0.7924, 0.7516], ["O", 0.8828, 0.3808, 0.4574], ["O", 0.9564, 0.7245, 0.7169], ["O", 0.513, 0.2422, 0.7703], ["O", 0.3956, 0.2848, 0.6945], ["O", 0.6767, 0.0251, 0.6543], ["O", 0.2543, 0.8664, 0.8548], ["O", 0.196, 0.1835, 0.7264], ["Hf", 0.5437, 0.7664, 0.5973], ["O", 0.9475, 0.331, 0.8479], ["O", 0.0162, 0.7589, 0.9495], ["O", 0.9616, 0.2054, 0.6727], ["O", 0.2688, 0.283, 0.4881], ["O", 0.0444, 0.8545, 0.7795], ["O", 0.0623, 0.1112, 0.8108], ["O", 0.5097, 0.8102, 0.9563], ["Hf", 0.2943, 0.659, 0.556], ["O", 0.9098, 0.0224, 0.7197], ["Zr", 0.8088, 0.6891, 0.6651], ["Hf", 0.3489, 0.3426, 0.9168], ["Hf", 0.2138, 0.3866, 0.7155], ["O", 0.2391, 0.2291, 0.5816], ["O", 0.7774, 0.7841, 0.8911], ["Hf", 0.3824, 0.7, 0.7092], ["O", 0.6733, 0.6517, 0.6218], ["O", 0.0037, 0.79, 0.8641], ["O", 0.1271, 0.6068, 0.9899], ["O", 0.7713, 0.0155, 0.8975], ["O", 0.1289, 0.1261, 0.9813], ["O", 0.4405, 0.4306, 0.8685], ["O", 0.214, 0.567, 0.8567], ["Hf", 0.6467, 0.6588, 0.765], ["Hf", 0.6373, 0.1532, 0.9118], ["N", 0.4747, 0.2215, 0.9406], ["Zr", 0.0936, 0.6811, 0.6551], ["Zr", 0.3802, 0.276, 0.6242], ["O", 0.4975, 0.4413, 0.4891], ["N", 0.3939, 0.8745, 0.4705], ["O", 0.7307, 0.8072, 0.7129], ["O", 0.283, 0.687, 0.7748]]}, "structure_after_r2scan": {"lattice_angstrom": [[10.88, 0.0, 0.0], [0.0, 10.88, 0.0], [0.0, 0.0, 30.482]], "sites_fractional": [["Si", 0.0044, 0.0254, 0.4447], ["Si", 0.2218, 0.2153, 0.4415], ["Si", 0.9971, 0.4693, 0.4478], ["Si", 0.2833, 0.7769, 0.4527], ["Si", 0.4908, 0.9664, 0.4461], ["Si", 0.7754, 0.2765, 0.4448], ["Si", 0.5263, 0.516, 0.4416], ["Si", 0.7249, 0.726, 0.4469], ["Si", 0.1274, 0.3677, 0.3986], ["Si", 0.3812, 0.1152, 0.4044], ["Si", 0.1262, 0.8734, 0.4082], ["Si", 0.3717, 0.6266, 0.4045], ["Si", 0.6293, 0.3732, 0.3996], ["Si", 0.8709, 0.1288, 0.3989], ["Si", 0.6247, 0.8645, 0.3986], ["Si", 0.8858, 0.6258, 0.408], ["Si", 0.9977, 0.2499, 0.3545], ["Si", 0.2485, 0.9971, 0.3589], ["Si", 0.003, 0.7519, 0.3599], ["Si", 0.2521, 0.5009, 0.3574], ["Si", 0.4977, 0.2469, 0.3578], ["Si", 0.7474, 0.9974, 0.3565], ["Si", 0.4956, 0.7439, 0.3558], ["Si", 0.7578, 0.5041, 0.3581], ["Si", 0.125, 0.125, 0.3123], ["Si", 0.375, 0.375, 0.3123], ["Si", 0.125, 0.625, 0.3123], ["Si", 0.375, 0.875, 0.3123], ["Si", 0.625, 0.125, 0.3123], ["Si", 0.875, 0.375, 0.3123], ["Si", 0.625, 0.625, 0.3123], ["Si", 0.875, 0.875, 0.3123], ["Si", 0.0, 0.0, 0.2677], ["Si", 0.25, 0.25, 0.2677], ["Si", 0.0, 0.5, 0.2677], ["Si", 0.25, 0.75, 0.2677], ["Si", 0.5, 0.0, 0.2677], ["Si", 0.75, 0.25, 0.2677], ["Si", 0.5, 0.5, 0.2677], ["Si", 0.75, 0.75, 0.2677], ["Si", 0.125, 0.375, 0.2231], ["Si", 0.375, 0.125, 0.2231], ["Si", 0.125, 0.875, 0.2231], ["Si", 0.375, 0.625, 0.2231], ["Si", 0.625, 0.375, 0.2231], ["Si", 0.875, 0.125, 0.2231], ["Si", 0.625, 0.875, 0.2231], ["Si", 0.875, 0.625, 0.2231], ["Si", 0.0, 0.25, 0.1785], ["Si", 0.25, 0.0, 0.1785], ["Si", 0.0, 0.75, 0.1785], ["Si", 0.25, 0.5, 0.1785], ["Si", 0.5, 0.25, 0.1785], ["Si", 0.75, 0.0, 0.1785], ["Si", 0.5, 0.75, 0.1785], ["Si", 0.75, 0.5, 0.1785], ["Si", 0.125, 0.125, 0.1338], ["Si", 0.375, 0.375, 0.1338], ["Si", 0.125, 0.625, 0.1338], ["Si", 0.375, 0.875, 0.1338], ["Si", 0.625, 0.125, 0.1338], ["Si", 0.875, 0.375, 0.1338], ["Si", 0.625, 0.625, 0.1338], ["Si", 0.875, 0.875, 0.1338], ["Si", 0.0009, 0.0009, 0.0881], ["Si", 0.2465, 0.2505, 0.0884], ["Si", 0.999, 0.4984, 0.0889], ["Si", 0.2531, 0.7509, 0.087], ["Si", 0.4962, 0.0014, 0.0891], ["Si", 0.7481, 0.2541, 0.0885], ["Si", 0.4942, 0.501, 0.0881], ["Si", 0.7494, 0.7558, 0.0914], ["Si", 0.1184, 0.3713, 0.0418], ["Si", 0.3705, 0.1247, 0.0434], ["Si", 0.1284, 0.8781, 0.0418], ["Si", 0.3746, 0.6255, 0.0395], ["Si", 0.614, 0.3704, 0.0435], ["Si", 0.8793, 0.1346, 0.0445], ["Si", 0.6241, 0.8771, 0.0468], ["Si", 0.8755, 0.6336, 0.048], ["Si", 0.0187, 0.2285, 0.9929], ["Si", 0.231, 0.0246, 0.9963], ["Si", 0.0277, 0.7226, 0.0026], ["Si", 0.2417, 0.4942, 0.998], ["Si", 0.467, 0.2657, 0.9965], ["Si", 0.7482, 0.0098, 0.0063], ["Si", 0.534, 0.7312, 0.0001], ["Si", 0.7283, 0.5239, 0.0101], ["N", 0.6933, 0.3131, 0.8943], ["Zr", 0.3804, 0.8507, 0.8058], ["Zr", 0.7633, 0.1658, 0.6869], ["O", 0.4885, 0.4245, 0.6247], ["Hf", 0.1253, 0.6209, 0.9154], ["O", 0.838, 0.5107, 0.6589], ["O", 0.2151, 0.7896, 0.6783], ["O", 0.9603, 0.5487, 0.8938], ["O", 0.2883, 0.3852, 0.7731], ["O", 0.6944, 0.4249, 0.5683], ["O", 0.9266, 0.7535, 0.6318], ["O", 0.121, 0.5608, 0.7069], ["O", 0.502, 0.2474, 0.5707], ["Hf", 0.5578, 0.9184, 0.7022], ["Hf", 0.6781, 0.9049, 0.8494], ["O", 0.3542, 0.0234, 0.7905], ["Zr", 0.1662, 0.3537, 0.5327], ["O", 0.0303, 0.3489, 0.7488], ["Zr", 0.8442, 0.4089, 0.9147], ["Zr", 0.3288, 0.5111, 0.8171], ["N", 0.508, 0.5324, 0.7911], ["Zr", 0.0442, 0.2005, 0.8768], ["O", 0.6486, 0.3207, 0.6947], ["O", 0.8136, 0.4529, 0.9742], ["O", 0.3029, 0.4616, 0.5557], ["O", 0.6053, 0.9156, 0.5696], ["O", 0.9749, 0.2665, 0.9394], ["Hf", 0.0822, 0.9295, 0.8374], ["O", 0.9112, 0.9973, 0.4862], ["O", 0.4695, 0.6261, 0.5589], ["Hf", 0.85, 0.8748, 0.7561], ["Hf", 0.662, 0.1551, 0.7914], ["Hf", 0.0064, 0.1567, 0.7448], ["O", 0.0223, 0.02, 0.892], ["O", 0.7508, 0.793, 0.4944], ["O", 0.2278, 0.7019, 0.4967], ["O", 0.5973, 0.025, 0.4801], ["O", 0.981, 0.5665, 0.7991], ["O", 0.064, 0.4704, 0.4969], ["Zr", 0.5972, 0.0898, 0.5956], ["Zr", 0.6176, 0.4405, 0.8491], ["Hf", 0.3065, 0.9366, 0.6398], ["N", 0.4975, 0.8433, 0.8553], ["O", 0.1533, 0.0345, 0.6341], ["O", 0.7262, 0.5468, 0.8843], ["Zr", 0.6759, 0.4352, 0.6389], ["O", 0.6245, 0.0733, 0.7332], ["Hf", 0.8039, 0.2727, 0.5553], ["O", 0.2922, 0.9797, 0.9503], ["O", 0.8292, 0.2291, 0.7526], ["O", 0.7038, 0.3266, 0.8068], ["O", 0.3628, 0.3789, 0.986], ["O", 0.6736, 0.1001, 0.9731], ["N", 0.7519, 0.7732, 0.8032], ["O", 0.1794, 0.3287, 0.6522], ["O", 0.63, 0.5587, 0.7108], ["Zr", 0.8487, 0.6551, 0.8499], ["O", 0.7786, 0.0065, 0.8006], ["O", 0.2183, 0.4709, 0.9414], ["O", 0.2727, 0.7206, 0.9239], ["Zr", 0.5064, 0.4336, 0.5498], ["O", 0.6274, 0.6166, 0.4592], ["O", 0.3645, 0.5212, 0.7044], ["O", 0.7636, 0.0917, 0.562], ["O", 0.3367, 0.8183, 0.5869], ["Zr", 0.505, 0.41, 0.7311], ["O", 0.2122, 0.2481, 0.8832], ["Hf", 0.375, 0.8557, 0.9132], ["Zr", 0.0738, 0.671, 0.7611], ["Zr", 0.8795, 0.3938, 0.7898], ["Hf", 0.7429, 0.9679, 0.5097], ["O", 0.1097, 0.1263, 0.461], ["O", 0.9861, 0.2749, 0.5693], ["O", 0.7563, 0.5372, 0.8019], ["N", 0.4664, 0.8023, 0.6588], ["O", 0.7304, 0.2481, 0.6216], ["O", 0.5881, 0.0912, 0.8471], ["Zr", 0.8945, 0.892, 0.9199], ["Zr", 0.3615, 0.1428, 0.7427], ["O", 0.7407, 0.237, 0.4959], ["O", 0.4164, 0.0854, 0.6225], ["O", 0.8446, 0.9194, 0.9801], ["O", 0.382, 0.0009, 0.7005], ["O", 0.6341, 0.623, 0.9867], ["O", 0.1536, 0.6269, 0.6002], ["Hf", 0.0768, 0.1973, 0.6236], ["N", 0.4892, 0.7914, 0.7501], ["O", 0.8805, 0.3783, 0.4583], ["O", 0.9367, 0.7191, 0.7184], ["O", 0.4994, 0.2509, 0.7699], ["O", 0.3823, 0.2867, 0.6936], ["O", 0.6623, 0.0275, 0.6539], ["O", 0.2451, 0.8779, 0.8532], ["O", 0.184, 0.1815, 0.7278], ["Hf", 0.5298, 0.7651, 0.5961], ["O", 0.9353, 0.3286, 0.8479], ["O", 0.0061, 0.7567, 0.9496], ["O", 0.9483, 0.2028, 0.6721], ["O", 0.2642, 0.2833, 0.4874], ["O", 0.0321, 0.8539, 0.7785], ["O", 0.0487, 0.1076, 0.8099], ["O", 0.5008, 0.8037, 0.955], ["Hf", 0.2825, 0.6578, 0.5544], ["O", 0.8927, 0.0227, 0.7196], ["Zr", 0.7915, 0.6842, 0.6662], ["Hf", 0.3392, 0.3383, 0.9173], ["Hf", 0.1972, 0.3855, 0.7151], ["O", 0.2264, 0.2309, 0.5814], ["O", 0.767, 0.7835, 0.8907], ["Hf", 0.3644, 0.7018, 0.7084], ["O", 0.6578, 0.6495, 0.6221], ["O", 0.993, 0.7886, 0.8637], ["O", 0.1221, 0.6075, 0.9888], ["O", 0.7627, 0.0141, 0.8964], ["O", 0.1266, 0.1277, 0.9804], ["O", 0.4283, 0.4264, 0.8685], ["O", 0.2009, 0.5739, 0.8555], ["Hf", 0.6318, 0.6604, 0.7663], ["Hf", 0.6279, 0.1518, 0.9123], ["N", 0.4674, 0.2205, 0.9413], ["Zr", 0.0772, 0.6781, 0.6535], ["Zr", 0.3671, 0.274, 0.6233], ["O", 0.4902, 0.4425, 0.4872], ["N", 0.3905, 0.8735, 0.47], ["O", 0.7153, 0.8102, 0.7128], ["O", 0.2674, 0.6898, 0.7727]]}, "definitions": "The barrier for holes is the channel's valence edge less the insulator's, and that for electrons is the insulator's conduction edge less the channel's. By our own rule, the glass's valence edge passes over one filled level for every 20 anions, which in oxides usually puts it 0.2 to 0.7 eV under the highest, and with nitrogen can put it further. Its conduction edge passes over up to as many empty levels that are spread over fewer than ten atoms.", "run_times": ["r²SCAN and HSE06 on the channel's crystal in our DFT code (8 atoms): 26 s on 16 vCPUs (Intel Xeon).", "melt, quench and vibrations of the glass with PET-MAD, 6 runs (99 atoms): 913 to 2,389 s each on 4 vCPUs (AMD EPYC, Intel Xeon).", "r²SCAN relaxation of the glass in our DFT code, 6 runs (99 atoms): 178 to 610 s each on 16 vCPUs (Intel Xeon).", "levels of the glass in our DFT code, once with HSE06 and twice with dielectric-dependent PBE0, 6 runs (99 atoms): 324 to 1,142 s each on 16 vCPUs (AMD EPYC, Intel Xeon).", "melt and quench of the insulator on the channel with PET-MAD, 10 runs (214 atoms): 568 to 1,308 s each on 16 vCPUs (AMD EPYC, Intel Xeon).", "r²SCAN relaxation of the stack in our DFT code, 10 runs (214 atoms): 130 to 380 s each on 16 vCPUs (AMD EPYC, Intel Xeon)."]}